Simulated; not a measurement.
{"formula": "Ba3Po2Se", "space_group": "P-3m1", "property": "refractive index and optical absorption", "method": {"name": "r²SCAN with spin–orbit coupling, by independent particles, with the shift that would give HSE06's gap without the coupling, and without excitons, local fields or phonons", "program": "dft", "known_error": "In our tests it missed 15 measured gaps of compounds of Tl, Pb or Bi by 0.4 eV on average, mostly too low, and eight refractive indices were 4% too high."}, "notes": ["Each transition is smeared by 0.1 eV, which limits how well an onset is placed.", "The remaining notes are on the crystal's structure and ground state.", "Nearly all the compounds of Po from which the hull is built are copies of like elements' compounds, so a missing competing phase is likelier than usual.", "Without spin–orbit coupling, the gap in r²SCAN+rVV10 of a compound of Pb, Bi or Po can be far wider than the real one, as it is in PbTe and Bi₂Te₃.", "With spin–orbit coupling a gap in r²SCAN+rVV10 is usually too narrow, so it needn't be nearer the real one than the gap without."], "caution": "Some of these results are doubtful; see the notes after them.", "values": {"refractive_index_at_long_wavelengths": 2.44, "electronic_permittivity": 5.96, "refractive_index_at_589_nm": 2.88, "refractive_index_at_589_nm_by_polarisation": {"across c": 2.88, "along c": 2.87}, "birefringence_at_long_wavelengths": 0.012, "birefringence_at_589_nm": 0.012, "abbe_number": null, "onset_of_direct_absorption_at_1_per_μm_eV": 1.97, "onset_above_band_gap_eV": 0.57, "onset_of_direct_absorption_at_10_per_μm_eV": 2.6, "direct_absorption_at_589_nm_per_μm": 4.5, "efficiency_of_an_ideal_solar_cell_0.5_μm_thick_by_direct_absorption_percent": 14.9}, "structure": {"cell": {"a": 4.916, "c": 12.101}, "sites": [["Ba", "1a", 0, 0, 0], ["Ba", "2d", "1/3", "2/3", 0.3506], ["Po", "2d", "1/3", "2/3", 0.8249], ["Se", "1b", 0, 0, 0.5]], "relaxed_in": "r²SCAN+rVV10", "starting_structure": "a guess, made by putting other elements into another crystal's structure, with its cell estimated from like compounds, by learned potentials and a fit to DFT's volumes"}, "ground_state": {"method": "r²SCAN+rVV10", "program": "dft", "energy_above_hull_meV_per_atom": 19, "magnetic_order": "none"}, "notes_on_the_results": {"notes": ["Every transition is moved up by 0.35 eV, which without the coupling would make the least direct gap 2.50 eV, as in HSE06. The coupling narrows r²SCAN's least direct gap by 0.52 eV, to 1.62 eV, which the shift makes 1.97 eV. It narrows r²SCAN's band gap by 0.66 eV, and the same change turns the 2.06 eV in HSE06 into 1.40 eV.", "All polarisations reach 1 per μm together, at 1.97 eV.", "Up to 9 eV, the mean ε₂, smoothed by 0.1 eV, has a peak of 7.5 at 5.3 eV.", "Light of 589 nm lies above the direct gap, so the index there is the real part of a complex one, which we haven't tested and which can change fast with the wavelength. The mean index rises by 0.0955 from 656 to 486 nm, for an Abbe number of 19.7, which doesn't count, since the crystal absorbs at or near those wavelengths.", "Sunlight (AM1.5G) offers 32.9 mA/cm² above the band gap of 1.40 eV, of which a film 500 nm thick on a mirror, with no reflection at its front, absorbs 15.0 by direct transitions. With only the radiative loss of a perfect absorber with that gap, a film's efficiency would be 14.9%. With so indirect a gap a real film also absorbs with a phonon's help, as silicon does, and could be far more efficient.", "Without the coupling, by the same functional and shift, absorption would reach 1 per μm at 2.50 eV, which is 0.44 eV above its band gap of 2.06 eV; the spread between polarisations would be 0.11 eV; the index at 589 nm would be 2.64; a film's efficiency would be 9.8%."]}, "run_times": {"this_property": ["r²SCAN single point, 2 runs (6 atoms): 5 s (50 k-points) and 8 s (144 k-points) on 4 vCPUs (Intel Xeon).", "r²SCAN single point with band energies, 2 runs (6 atoms, 50 k-points): 9 s (bands at 20 k-points) and 18 s (bands at 51 k-points) on 4 vCPUs (Intel Xeon).", "HSE06 single point with band energies (6 atoms, 50 k-points, bands at 2 k-points): 42 s on 16 vCPUs (Intel Xeon).", "r²SCAN+SOC single point with band energies (6 atoms, 50 k-points, with a search for the band edges over many further k-points): 93 s on 16 vCPUs (Intel Xeon).", "r²SCAN+SOC single point with independent-particle optics (6 atoms, 72 k-points, 4,608-point k-mesh for the optics, 116 empty bands): 66 min on 16 vCPUs (Intel Xeon).", "r²SCAN single point with independent-particle optics (6 atoms, 72 k-points, 4,608-point k-mesh for the optics, 58 empty bands): 81 s on 16 vCPUs (AMD EPYC).", "r²SCAN single point with independent-particle optics (6 atoms, 72 k-points, 58 empty bands, k·p interpolation between the k-points): 7.5 min on 4 vCPUs (Intel Xeon).", "Together these used 19 vCPU-hours."]}}